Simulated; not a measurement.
{"formula": "Ba2TiO3(TeO3)", "space_group": "R3", "property": "refractive index and optical absorption", "method": {"name": "r²SCAN by independent particles, moved to HSE06's gap, without excitons, local fields, phonons or spin–orbit coupling", "program": "dft", "known_error": "In our tests on 54 crystals with direct gaps over 1.2 eV, it missed the refractive index measured below the gap by 3% on average, while Abbe numbers were about a quarter too high, and absorption near the edge was often only half the measured."}, "notes": ["If p, d or f levels of Te form a band edge, spin–orbit coupling mixes them, which can brighten a weak or forbidden transition, though not one that parity forbids, and can shrink the spread between polarisations.", "The onsets share the error of HSE06's gap. In our tests on 25 oxides of early transition metals to which it gave 2 to 4 eV, HSE06 missed the measured gap, mostly an edge of absorption, by 0.4 eV on average, and was usually too wide.", "Coordinates of k are in the reciprocal axes of the conventional cell.", "The remaining notes are on the crystal's structure and ground state.", "The gap in r²SCAN is typically 20 to 30% too narrow, by our tests."], "caution": "Some of these results are doubtful; see the notes after them.", "values": {"refractive_index_at_long_wavelengths": 2.17, "electronic_permittivity": 4.7, "refractive_index_at_589_nm": 2.25, "refractive_index_at_589_nm_by_polarisation": {"across c": 2.29, "along c": 2.15}, "birefringence_at_long_wavelengths": 0.123, "birefringence_at_589_nm": 0.145, "abbe_number": 20, "onset_of_direct_absorption_at_1_per_μm_eV": 3.94, "onset_above_band_gap_eV": 0.36, "onset_of_direct_absorption_at_10_per_μm_eV": 4.15, "direct_absorption_at_589_nm_per_μm": 0, "efficiency_of_an_ideal_solar_cell_0.5_μm_thick_by_direct_absorption_percent": 0.0}, "structure": {"cell": {"a": 5.92, "c": 15.01}, "sites": [["Ba", "3a", 0, 0, 0], ["Ba", "3a", 0, 0, 0.4925], ["Ti", "3a", 0, 0, 0.7446], ["Te", "3a", 0, 0, 0.2422], ["O", "9b", 0.1521, 0.8125, 0.842], ["O", "9b", 0.1506, 0.3578, 0.3545]], "relaxed_in": "r²SCAN", "starting_structure": "a calculated one from the Alexandria database"}, "ground_state": {"method": "r²SCAN", "program": "dft", "energy_above_hull_meV_per_atom": 102, "magnetic_order": "none"}, "notes_on_the_results": {"notes": ["Every transition is moved up by 0.89 eV, which makes the least direct gap 3.94 eV, as in HSE06. The band gap in HSE06 is 3.58 eV, and without phonons nothing is absorbed between the two.", "The transition across r²SCAN's least direct gap, at a point near k = (0.05, 0.04, 1.45), is weak: its Kane energy 2|p|²/m is 0.65 eV, as a mean over polarisations (0.95 across c and 0.05 along c). The first transition at that point whose mean Kane energy is 1 eV or more lies 0.91 eV higher.", "Some polarisation reaches 1 per μm at 3.94 eV, and at 4.03 eV all of them do, a spread of 0.09 eV. By axis, it is first reached at 3.94 eV across c and 4.03 eV along c.", "Up to 11 eV, the mean ε₂, smoothed by 0.1 eV, has peaks of 3.4 at 4.5 eV, 6.6 at 6.4 eV, 4.9 at 7.5 eV and 4.4 at 9.5 eV.", "Spin–orbit coupling, which is left out, narrows the least direct gap by 0.17 eV, and may move the onsets by as much."]}, "run_times": {"this_property": ["HSE06 single point with band energies (10 atoms, 4×4×4 k-mesh, bands at 2 k-points): 24 s on 16 vCPUs (AMD EPYC).", "r²SCAN single point with independent-particle optics (10 atoms, 5×5×5 k-mesh, 90 bands, k·p interpolation between the k-points): 30 s on 4 vCPUs (AMD EPYC).", "r²SCAN single point with independent-particle optics (10 atoms, 5×5×5 k-mesh, 1 k-point for the optics, 32 empty bands): 13 s on 4 vCPUs (AMD EPYC).", "Together these used 9.3 vCPU-minutes."]}}